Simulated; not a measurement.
{"formula": "Sc6AsTe3Se2", "space_group": "C2/m", "property": "optical response and colour of a metal", "method": {"name": "r²SCAN", "program": "dft", "known_error": "In our tests on 21 metals, its reflectance near 633 nm missed the measured one by 4 percentage points in the median, but by 19 to 28 in copper, TiN and AuAl₂, and in an earlier test by 38 in VN."}, "notes": ["The spectrum is that of independent particles, without local fields or spin–orbit coupling. The free electrons' damping isn't calculated, but taken as 0.1 eV. The transitions between bands are smeared by 0.1 eV, and their lifetimes, which would smooth peaks and dips, are left out.", "A reflectance is a flat surface's at normal incidence, and the colour is that of its mirror reflection in daylight. They and ε are means over polarisations. The film is free-standing and has that mean ε, and the sunlight is AM1.5G. The sphere is far smaller than the wavelength, and a value for a range is a mean over photon energy. The dip is the lowest clear local minimum from 390 to 750 nm, and its place is only rough.", "The lowest plasmon is taken as the first energy at which ε₁ rises through zero with an ε₂ under 2, or under 5 if that zero is sharp. The strongest peak of energy loss can lie far higher. Over 8 eV ε₁ often grazes zero, so the plasmon can be many eV wide, and another zero could have counted. Its energy hasn't been tested against measurement."], "structure": {"cell": {"a": 6.911, "b": 11.98, "c": 7.028, "beta": 109.08}, "sites": [["Sc", "4i", 0.2524, 0, 0.7864], ["Sc", "8j", 0.2323, 0.1619, 0.2121], ["As", "2a", 0, 0, 0], ["Te", "2d", 0, 0.5, 0.5], ["Te", "4h", 0, 0.169, 0.5], ["Se", "4g", 0, 0.3338, 0]], "relaxed_in": "r²SCAN", "starting_structure": "a calculated one from the Alexandria database"}, "values": {"unscreened_plasma_energy_of_free_electrons_eV": 2.81, "least_unscreened_plasma_energy_over_polarisations_eV": 1.89, "polarisation_of_plasmon_and_onset": "in the direction in which the crystal conducts best", "lowest_plasmon_eV": 17.3, "interband_onset_eV": null, "reflectance_percent": {"450 nm": 25, "550 nm": 24, "633 nm": 30, "650 nm": 32}, "permittivity_at_633_nm": {"ε1": 0.81, "ε2": 5.7}, "dip_in_reflectance": {"wavelength_nm": 510, "reflectance_percent": 23}, "interband_ε2": {"0.5 eV": 42, "0.75 eV": 12, "1 eV": 7.1, "1.25 eV": 13, "1.5 eV": 14, "2 eV": 5.5, "3 eV": 5.3, "5 eV": 8.4}, "colour_CIELAB": {"L*": 57, "a*": 6, "b*": 0, "C*": 6}, "sunlight_absorbed_by_an_opaque_piece_percent": 57, "daylight_through_a_10_nm_film_percent": 59, "width_of_hyperbolic_range_eV": 0.54, "absorption_of_a_small_sphere_in_water_um2_per_um3": {"400 to 700 nm": 17, "700 to 1350 nm": 13}, "mean_interband_ε2_from_800_to_2500_nm": 15}, "ground_state": {"method": "r²SCAN", "program": "dft", "energy_above_hull_meV_per_atom": 42, "magnetic_order": "none"}, "notes_on_the_results": {"notes": ["The free electrons' plasma energy is 2.81 eV (3.2 at 6° from a, 3.2 along b and 1.9 nearly perpendicular to the ab plane). The plasmon is given for light polarised in the direction in which the crystal conducts best. That polarisation's ε₁ first rises through zero at 1.80 eV, but with an ε₂ of 5.5 that is too damped to count as a plasmon. The lowest zero that is sharp, or has little loss, is the plasmon at 17.30 eV.", "Up to 8 eV, the mean ε₂ of the transitions between bands has local peaks of 16 at 1.4 eV and 10 at 4.1 eV. For light polarised in the direction in which the crystal conducts best, the ε₂ of the transitions between bands is already over 1 at 0.3 eV, the lowest energy that is looked at, so no onset is given. A clear window, in which it stays under 1 just above the plasmon, is looked for only where the plasmon lies under 5 eV.", "At 633 nm, by axis, ε is −0.20 + 7.6i nearly perpendicular to the ab plane, 1.3 + 4.8i at 8° from a and 1.3 + 4.8i along b. Depending on the polarisation, the reflectance runs from 25 to 38%, a contrast of 13 points.", "Between 0.5 and 5 eV, a small sphere of it in water absorbs with its most prominent peak at 1.88 eV, where its cross-section for each volume is 23 μm² per μm³ and ε is 0.60 + 5.0i for the polarisation that absorbs most. By 5 eV that cross-section has risen further, to 44. The sphere's plasmon needs ε₁ near −3.5 and a small ε₂.", "From 0.65 eV to 1.19 eV the crystal is hyperbolic: ε₁ is negative for one polarisation and positive for another, and in both larger in size than ε₂. The loss matters least at 0.88 eV, where ε is −24 + 10i along b and 17 + 6.3i perpendicular to the ab plane. Its lower end is set by the positive ε₁, and just beyond it ε is 6.5 + 6.5i perpendicular to the ab plane. Its upper end is set by the negative ε₁, and just beyond it ε is −6.6 + 6.8i along a."]}, "run_times": {"this_property": ["r²SCAN single point with independent-particle optics (12 atoms, 240 k-points, 120-point k-mesh for the optics, 190 bands, k·p interpolation between the k-points): 92 s on 16 vCPUs (Intel Xeon)."]}}